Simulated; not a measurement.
{"formula": "Sc2GeSe", "space_group": "Pmmn", "property": "plasma frequency and Fermi velocity", "method": {"name": "r²SCAN", "program": "The DFT code and BoltzTraP2 26.3.1", "known_error": "In our tests on 28 metals, its plasma frequencies missed the measured ones by 13% in the median and were mostly too high, most of all in the magnets Fe and FeSn, at 1.7 and 2.6 times the measured."}, "notes": ["BoltzTraP2 interpolated the bands from 3780 irreducible k-points. The sums over the Fermi surface are at 300 K, without spin–orbit coupling. The plasma frequency is Drude's, unscreened. All electrons are taken to have one mean free path λ, which isn't calculated. Correlations that make electrons heavier are left out."], "caution": "The crystal's structure or ground state is in some doubt; see the notes after the results.", "structure": {"origin_choice": 2, "cell": {"a": 3.866, "b": 5.493, "c": 7.861}, "sites": [["Sc", "2a", 0.25, 0.25, 0.1189], ["Sc", "2a", 0.25, 0.25, 0.6398], ["Ge", "2b", 0.25, 0.75, 0.1255], ["Se", "2b", 0.25, 0.75, 0.619]], "relaxed_in": "r²SCAN", "starting_structure": "a calculated one from the Alexandria database"}, "values": {"plasma_frequency_eV": 2.11, "rms_fermi_velocity_1e5_m_per_s": 5.04, "resistivity_times_mean_free_path_1e-16_ohm_m2": 58.3, "lowest_plasma_frequency_eV": 1.87, "highest_plasma_frequency_eV": 2.24, "resistivity_times_mean_free_path_along_best_axis_1e-16_ohm_m2": 53.7, "resistivity_times_mean_free_path_along_worst_axis_1e-16_ohm_m2": 68.7}, "ground_state": {"method": "r²SCAN", "program": "dft", "energy_above_hull_meV_per_atom": 8, "magnetic_order": "none"}, "notes_on_the_results": {"notes": ["The plasma frequency is 2.24 eV along b, 2.20 along a and 1.87 along c, with a root mean square of 2.11. On their own k-mesh, these sums have 0.14 states per eV and atom at the Fermi level.", "The resistivity times λ is 53.7 × 10⁻¹⁶ Ω m² along b, 54.6 along a and 68.7 along c, with a harmonic mean of 58.3.", "The remaining notes are on the crystal's structure and ground state.", "Another structure of this formula, one from Alexandria in space group R-3m, lies 7 meV per atom below the crystal."]}, "run_times": {"this_property": ["r²SCAN single point with band energies (8 atoms, 280 k-points, bands at 88 k-points): 17 s on 4 vCPUs (AMD EPYC).", "r²SCAN single point with band energies, 9 runs (8 atoms, 280 k-points): from 8 s (bands at 220 k-points) to 30 s (bands at 1,890 k-points) on 16 vCPUs (AMD EPYC), summing to 2.5 min.", "BoltzTraP2, band interpolation and Boltzmann transport, 4 runs (8 atoms, 6 bands): from 3 s (88 irreducible k-points) to 11 s (1,404 irreducible k-points) on 4 vCPUs (AMD EPYC), summing to 23 s.", "BoltzTraP2, band interpolation and Boltzmann transport (8 atoms, 6 bands, 3,780 irreducible k-points): 53 s on 32 vCPUs (Intel Xeon).", "Together these used 72 vCPU-minutes."]}}